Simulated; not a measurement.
{"formula": "LiBi(CO3)2", "space_group": "R-3", "property": "band gap", "method": {"name": "HSE06, without phonons or spin–orbit coupling, but for the values that name the coupling", "program": "dft", "known_error": "In our tests on 56 compounds of Tl, Pb or Bi, HSE06 without spin–orbit coupling missed the measured gap by 0.5 eV on average, and was usually too wide."}, "notes": ["HSE06's band edges were sought on its k-mesh, at points where the ground state's bands lie at or near their edges, and where its own levels pointed to a narrower gap. So a place that symmetry doesn't fix is usually taken from those bands, and is only rough.", "The change that spin–orbit coupling makes to the gap is from HSE06 made self-consistent with it.", "In our tests on 16 gaps under 4 eV, HSE06 with the coupling was 0.2 eV narrower than measured on average, and it can be 1 eV narrower in an ionic crystal.", "Coordinates of k are in the reciprocal axes of the conventional cell."], "values": {"band_gap_eV": 5.18, "gap_type": "indirect", "valence_top_at": "near k = (0.16, 0.18, 1.44)", "conduction_bottom_at": "zone-boundary point k = (0.5, 0, 0.5)", "least_direct_gap_eV": 5.35, "least_direct_gap_at": "near k = (0.02, 0.36, 1.33)", "band_gap_with_spin_orbit_eV": 4.29, "least_direct_gap_with_spin_orbit_eV": 4.41}, "structure": {"cell": {"a": 4.887, "c": 15.904}, "sites": [["Li", "3a", 0, 0, 0], ["Bi", "3b", 0, 0, 0.5], ["C", "6c", 0, 0, 0.2541], ["O", "18f", 0.0391, 0.2806, 0.7467]], "relaxed_in": "r²SCAN", "starting_structure": "a calculated one, made by putting other elements into a structure from the Materials Project or the Crystallography Open Database and relaxing it with the learned potential PET-OMat"}, "ground_state": {"method": "r²SCAN", "program": "dft", "energy_above_hull_meV_per_atom": 0, "band_gap_eV": 4.26, "band_gap_with_spin_orbit_eV": 3.42, "magnetic_order": "none"}, "run_times": {"this_property": ["HSE06 single point with band energies, 2 runs (10 atoms): 12 s (4×4×4 k-mesh, bands at 3 k-points) and 12 s (50 k-points, bands at 4 k-points) on 16 vCPUs (AMD EPYC).", "HSE06+SOC single point with band energies (10 atoms, 50 k-points, bands at 4 k-points): 55 s on 16 vCPUs (AMD EPYC).", "Together these used 21 vCPU-minutes."]}}